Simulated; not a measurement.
{"subject": "Diffusion of one Cu adatom on Cu(100) with Pb in a quarter of its top layer", "series": ["Adatoms on Cu(100) with Pb in a quarter of its top layer, in which the adatom changes", "Cu adatoms on Cu(100), with a solute in a quarter of its top layer, in which the solute changes"], "substrate": "The cell has Cu₇₆Pb₄ and one adatom, in 10.07 × 10.07 Å at 90°, and is 22.6 Å high. It was cut from the fcc crystal (a = 3.561 Å in r²SCAN+rVV10), with close-packed rows along x, and its lowest 32 atoms are held. The added element's arrangement is a chosen model, p(2×2), and wasn't compared with others, such as mixed, clustered or misfitted ones. The clean slab was relaxed in each semilocal method, also from one random shake, which found nothing lower by over 0.02 eV. No other reconstruction was tried, whatever the real face does.", "method": {"r²SCAN+rVV10": "Plane-wave PAW in the DFT code, with a cutoff of 450 eV (the middle of a smooth one), 3 × 3 k-points centred on Γ, Gaussian smearing of 0.15 eV extrapolated to zero, and a dipole correction. Sites and saddles were run without spin, unless a test of each found a lower magnetic state. Each site and saddle is converged to 0.03 eV/Å on DFT's own forces, and each saddle's DFT curvature along its path is negative or nearly zero, unless a doubt says otherwise. Forces had an SCF tolerance of 1e-6 eV an atom, which is looser than the default. Each energy had the default, and the program's search for lower electronic states.", "PBEsol": "Converged in the same way at its own lattice constant (+0.1%), with a cutoff of 420 eV. Its points began at r²SCAN+rVV10's, and it had no search of its own for other sites or paths.", "RPBE": "Converged in the same way at its own lattice constant (+3.2%), with a cutoff of 420 eV. Its points began at r²SCAN+rVV10's, and it had no search of its own for other sites or paths.", "search": "The learned potential PET-MAD-S v1.6.0, corrected to this case's 31 r²SCAN+rVV10 points, proposed the structures. From 10 unlike places it found 3 sites and traced 36 paths between sites, and 6 exchanges with one surface atom, of which DFT followed the lowest if it came within about 0.6 eV of the hops. Every energy here is DFT's, but which sites a saddle joins, and the stability of each point in other directions, rest on that corrected potential.", "left_out": "The energies have no zero-point or thermal part, and no spin–orbit coupling. The cell is neutral, and the surface has no defects but those named."}, "known_errors": ["No measurement on a strained, capped, alloyed or partly covered metal was compared. Against 87 measured barriers on flat faces, mostly of metals, r²SCAN+rVV10's median error is 26% (0.08 eV), more often too high than too low, which misses our mark of 20%. Between cases that share an adatom or a substrate and differ by over 0.1 eV, it has the right order in 169 of 186 pairs, with a mean error of 47% of the mean difference. The measurements have errors too, and those of different laboratories sometimes differ severalfold. On the 67 that all three have, the median errors are 25% in r²SCAN+rVV10, 26% in PBEsol and 19% in RPBE.", "Against 26 measured adsorption energies of metal atoms, nearly all on metals, r²SCAN+rVV10's median error is 26% (0.53 eV; always guessing the measured median gives 15%), and it binds too strongly in 21. That misses our mark of 10%.", "A harder search from other starts, begun on another potential, was made for 24 random cases of this sort. It changed none of 31 barriers by over 0.03 eV, and 2 more had a value in only one of the searches. Rearranged structures are only met by chance, and it met one over 0.1 eV below the usual search's lowest in 1 of those cases. In one its lowest site was 1.6 eV (20%) higher.", "In 15 random cases on flat metals, two more layers with a finer k-mesh and more vacuum changed barriers by a mean of 0.01 eV (2% of their mean size) and at most 0.03 eV, and adsorption energies by a mean of 0.04 eV (1% or less of their mean size) and at most 0.14 eV. In 1 case the larger cell gave no barrier. In one more the two cells' lowest sites were unlike structures, 2.8 eV apart.", "In 11 random cases on flat metals, a wider cell changed barriers by a mean of 0.01 eV (3% of their mean size) and at most 0.07 eV, and adsorption energies by a mean of 0.04 eV (1% of their mean size) and at most 0.11 eV. In one more the two cells' lowest sites were unlike structures, 1.1 eV apart."], "meanings": "An adsorption energy is from the clean slab and the free atom, and is negative where the atom binds. A barrier for hopping is the highest saddle on the lowest route that was found from the adatom's lowest site to a copy of it, less that site's energy. A structure counts as rearranged, and not as a site, if an atom of the slab has left its place, or if the adatom lies over 2 Å below where it would touch the slab from above (by covalent radii).", "doubts": ["Some of these results are doubtful; see the notes after them."], "energies_eV": {"adsorption energy": {"r²SCAN+rVV10": -3.039, "PBEsol": -3.005, "RPBE": -2.164}, "adsorption energy in the rearranged structure": {"r²SCAN+rVV10": -3.819}}, "not_found": ["The barrier for exchange with a surface atom isn't given in r²SCAN+rVV10, as its path falls into a lower well on the way, so that the saddle is only the way into that.", "The barrier for exchange with a surface atom isn't given in PBEsol, as its path falls into a lower well on the way, so that the saddle is only the way into that.", "The barrier for exchange with a surface atom isn't given in RPBE, as its path falls into a lower well on the way, so that the saddle is only the way into that.", "The barrier for hopping in the easiest direction isn't given in r²SCAN+rVV10, PBEsol and RPBE, as a structure that it uses has a whole endless row of the surface slid along, which only so small a cell allows."], "agreement_between_methods": ["The adsorption energy spans 0.875 eV among these 3 methods, or 32% of their mean size.", "They agree on the sign of each energy that more than one of them gives."], "sites_and_saddles_in_r²SCAN+rVV10": {"lowest site": {"place": "0.3 Å from a fourfold hollow", "nearest_neighbours_A": "1 Cu at 2.33, 2 Cu at 2.41, 1 Pb at 2.61", "height_over_the_clean_slab's_outermost_atom_A": 0.82, "most_displaced_atom_of_the_slab": "Pb, by 0.43 Å", "adatom's_Bader_charge_e": -0.03, "adatom's_Hirshfeld_moment_muB": 0.0, "change_in_the_work_function_eV": -0.12, "atoms_around_the_adatom_A": "Cu 0.00 0.00 0.00; Cu 1.09 1.09 -1.75; Cu 0.88 -1.48 -1.69; Cu -1.48 0.89 -1.69; Pb -1.79 -1.78 -0.65; Cu -0.26 -0.25 -3.49; Pb 3.38 -1.50 -0.76; Pb -1.51 3.40 -0.77; Cu 3.58 1.00 -1.73; Cu 0.99 3.58 -1.73; Cu 2.27 -0.25 -3.45; Cu -0.25 2.28 -3.45"}, "saddle of the hop, whose barrier isn't given": {"energy_over_the_lowest_site_eV": 0.457, "place": "the site atop an atom", "nearest_neighbours_A": "1 Cu at 2.25, 2 Pb at 2.72", "height_over_the_clean_slab's_outermost_atom_A": 1.17, "most_displaced_atom_of_the_slab": "Pb, by 0.18 Å", "adatom's_Bader_charge_e": -0.01, "adatom's_Hirshfeld_moment_muB": 0.0, "change_in_the_work_function_eV": -0.12, "adatom's_rough_share_of_the_motion_along_the_path": 0.95, "atoms_around_the_adatom_A": "Cu 0.00 0.00 0.00; Cu 0.01 0.00 -2.25; Pb 2.54 0.00 -0.99; Pb -2.53 0.00 -1.01; Cu 0.02 -2.48 -2.03; Cu 0.02 2.48 -2.03; Cu -2.50 -2.48 -2.08; Cu -2.50 2.48 -2.08; Cu 2.55 -2.47 -2.08; Cu 2.55 2.48 -2.08"}, "saddle of the exchange, whose barrier isn't given": {"energy_over_the_lowest_site_eV": 0.273, "nearest_neighbours_A": "2 Cu at 2.30, 1 Cu at 2.47, 1 Pb at 2.56", "height_over_the_clean_slab's_outermost_atom_A": 0.21, "most_displaced_atom_of_the_slab": "Pb, by 1.45 Å, with its neighbours 1 Cu at 2.56, 2 Cu at 2.62, 1 Cu at 2.83 Å", "adatom's_Bader_charge_e": -0.08, "adatom's_Hirshfeld_moment_muB": 0.0, "change_in_the_work_function_eV": -0.04, "adatom's_rough_share_of_the_motion_along_the_path": 0.64, "atoms_around_the_adatom_A": "Cu 0.00 0.00 0.00; Cu -1.69 1.03 -1.16; Cu 1.03 -1.70 -1.16; Cu -1.58 -1.57 -1.07; Pb 1.76 1.76 0.59; Cu -0.30 -0.30 -2.76; Cu 2.19 -0.37 -2.85; Cu -0.37 2.19 -2.85; Cu 3.46 0.82 -1.16; Cu 0.82 3.46 -1.16; Cu 3.48 -1.65 -1.11; Cu -1.65 3.49 -1.11; Cu -0.33 -2.86 -2.85; Cu -2.86 -0.33 -2.85; Cu 2.12 2.13 -2.82"}, "other site 1": {"energy_over_the_lowest_site_eV": 0.047, "nearest_neighbours_A": "1 Cu at 2.33, 1 Cu at 2.38, 1 Cu at 2.39, 1 Pb at 2.90", "height_over_the_clean_slab's_outermost_atom_A": 0.9, "most_displaced_atom_of_the_slab": "Cu, by 1.35 Å, with its neighbours 2 Cu at 2.33, 1 Cu at 2.45, 1 Cu at 2.51, 1 Cu at 2.59, 2 Pb at 2.67 Å", "adatom's_Bader_charge_e": -0.03, "adatom's_Hirshfeld_moment_muB": 0.0, "change_in_the_work_function_eV": -0.06, "atoms_around_the_adatom_A": "Cu 0.00 0.00 0.00; Cu -1.70 -0.11 -1.58; Cu 0.88 -1.31 -1.78; Cu 1.02 1.22 -1.78; Pb -1.46 2.40 -0.70; Pb -1.49 -2.63 -0.72; Cu -0.27 -0.04 -3.57; Pb 3.51 -1.31 -0.96; Cu 3.57 1.20 -1.79; Cu 2.27 -0.07 -3.51"}, "other site 2": {"energy_over_the_lowest_site_eV": 0.063, "nearest_neighbours_A": "1 Cu at 2.34, 1 Cu at 2.36, 1 Cu at 2.42, 1 Pb at 2.70", "height_over_the_clean_slab's_outermost_atom_A": 0.81, "most_displaced_atom_of_the_slab": "Pb, by 0.82 Å", "adatom's_Bader_charge_e": -0.03, "adatom's_Hirshfeld_moment_muB": 0.0, "change_in_the_work_function_eV": -0.07, "atoms_around_the_adatom_A": "Cu 0.00 0.00 0.00; Cu 1.55 0.57 -1.65; Cu -1.11 1.20 -1.70; Cu -1.11 -1.33 -1.68; Pb 1.39 -2.20 -0.69; Pb 1.28 2.90 -0.51; Cu 0.14 -0.16 -3.48; Pb -3.72 -1.41 -0.85; Cu -3.62 1.10 -1.71; Cu 0.16 2.37 -3.42; Cu -2.39 -0.12 -3.44"}, "rearranged structure": {"energy_over_the_lowest_site_eV": -0.78, "nearest_neighbours_A": "2 Cu at 2.44, 1 Cu at 2.49, 4 Cu at 2.50, 1 Cu at 2.52, 1 Pb at 2.69", "height_over_the_clean_slab's_outermost_atom_A": -0.91, "most_displaced_atom_of_the_slab": "Pb, by 2.07 Å, with its neighbours 3 Cu at 2.69, 1 Cu at 2.74 Å", "adatom's_Bader_charge_e": -0.09, "adatom's_Hirshfeld_moment_muB": 0.0, "change_in_the_work_function_eV": -0.04, "atoms_around_the_adatom_A": "Cu 0.00 0.00 0.00; Cu 0.02 -2.44 0.01; Cu -2.44 0.02 0.01; Cu -1.25 -1.25 -1.75; Cu -1.25 1.28 -1.75; Cu 1.28 -1.25 -1.75; Cu 2.50 -0.02 0.01; Cu -0.02 2.50 0.01; Cu 1.28 1.28 -1.75; Pb 1.25 1.25 2.03; Cu 0.02 0.02 -3.51; Cu -2.50 -2.50 0.01; Cu -2.51 2.54 0.02; Cu 2.54 -2.51 0.02; Cu 2.56 2.56 0.02"}}, "clean_surface": {"work_function_eV": {"r²SCAN+rVV10": 4.18, "PBEsol": 4.13, "RPBE": 3.84}}, "free_atom": {"moment_muB": {"r²SCAN+rVV10": 1.0, "PBEsol": 1.0, "RPBE": 1.0}}, "notes_on_the_results": {"doubts": ["The search met a structure in which the atom has gone beneath the surface, or displaced or reacted with its atoms, and which is 0.78 eV lower in r²SCAN+rVV10. So any barriers are those of a metastable adatom, and the barrier to that structure, which wasn't calculated, may be lower."]}, "run_times": ["r²SCAN+rVV10 relaxation of a bulk metal in the DFT code (1 atoms): 8 s on 8 vCPUs (AMD EPYC).", "r²SCAN+rVV10 relaxation of a clean slab (80 atoms): 405 s on 16 vCPUs (AMD EPYC).", "search for sites and paths on the learned potential PET-MAD-S v1.6.0 (81 atoms): 1,655 s on 8 vCPUs (AMD EPYC).", "r²SCAN+rVV10 single points that steer the search in the DFT code, 5 runs (81 atoms): 53 to 260 s each on 16 vCPUs (AMD EPYC, Intel Xeon).", "search for sites and paths on the learned potential PET-MAD-S v1.6.0, corrected to the DFT points so far (81 atoms): 2,504 s on 8 vCPUs (AMD EPYC).", "search for sites and paths on the learned potential PET-MAD-S v1.6.0, corrected to the DFT points so far, 4 runs (81 atoms): 525 to 2,110 s each on 16 vCPUs (AMD EPYC).", "r²SCAN+rVV10 points that settle a minimum, and its search for lower states, in the DFT code, 4 runs (81 atoms): 569 to 741 s each on 16 vCPUs (AMD EPYC, Intel Xeon).", "r²SCAN+rVV10 points that settle a saddle, and its search for lower states, in the DFT code, 4 runs (81 atoms): 127 to 482 s each on 16 vCPUs (AMD EPYC, Intel Xeon).", "r²SCAN+rVV10 single point of a clean slab, with the search for lower states, in the DFT code (80 atoms): 875 s on 16 vCPUs (Intel Xeon).", "r²SCAN+rVV10 states of a free atom in the DFT code (1 atoms): 31 s on 8 vCPUs (AMD EPYC).", "r²SCAN+rVV10 single points for the adatom's vibrations in the DFT code, 2 runs (81 atoms): 437 to 471 s each on 16 vCPUs (Intel Xeon).", "PBEsol relaxation of a bulk metal in the DFT code (1 atoms): 7 s on 8 vCPUs (AMD EPYC).", "PBEsol relaxation of a clean slab, 2 runs (80 atoms): 34 to 288 s each on 16 vCPUs (AMD EPYC, Intel Xeon).", "PBEsol single point of a clean slab, with the search for lower states, in the DFT code (80 atoms): 256 s on 16 vCPUs (Intel Xeon).", "PBEsol states of a free atom in the DFT code (1 atoms): 11 s on 8 vCPUs (AMD EPYC).", "PBEsol points that settle a minimum, and its search for lower states, in the DFT code, 3 runs (81 atoms): 188 to 471 s each on 16 vCPUs (AMD EPYC, Intel Xeon).", "PBEsol points that settle a saddle, and its search for lower states, in the DFT code, 2 runs (81 atoms): 355 to 369 s each on 16 vCPUs (Intel Xeon).", "RPBE relaxation of a bulk metal in the DFT code (1 atoms): 6 s on 8 vCPUs (AMD EPYC).", "RPBE relaxation of a clean slab, 2 runs (80 atoms): 40 to 261 s each on 16 vCPUs (AMD EPYC, Intel Xeon).", "RPBE single point of a clean slab, with the search for lower states, in the DFT code (80 atoms): 318 s on 16 vCPUs (AMD EPYC).", "RPBE states of a free atom in the DFT code (1 atoms): 11 s on 8 vCPUs (AMD EPYC).", "RPBE points that settle a minimum, and its search for lower states, in the DFT code, 3 runs (81 atoms): 306 to 450 s each on 16 vCPUs (AMD EPYC, Intel Xeon).", "RPBE points that settle a saddle, and its search for lower states, in the DFT code, 2 runs (81 atoms): 382 to 428 s each on 16 vCPUs (Intel Xeon)."]}